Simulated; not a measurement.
{"formula": "Al4Sb3As", "space_group": "P-43m", "property": "a dopant's or impurity's charge states, levels and formation energy", "of": {"defect": "interstitial F"}, "series": ["Guests between the atoms in Al4Sb3As (P-43m)", "F between the atoms in different crystals"], "results": {"r²SCAN+rVV10": {"method": {"name": "r²SCAN+rVV10 supercell at one k-point, searched from several starting structures in PBEsol, corrected for its size, and set against HSE06's band edges, with the energies of the states that are stable or nearly so from a larger supercell of 96 atoms at four k-points", "program": "VASP 6.6.1 for the supercells and the alignment of the band edges, and our DFT code for the host's permittivities, gap in HSE06 and competing phases, with our own scripts for the search, the relaxations and the size correction", "known_error": "As it's run here, against 10 measured levels of interstitials (all in Si or Ge), this method was 0.08 eV off on average, or 7% of the gap (18% at worst), where guessing mid-gap is 27% off. Any that it didn't find in the gap (2) count as at its edge. That passed our mark. The tests of the method as it's run here weren't blind: the calculation, and our rules for which values count, were refined after results on those cases had been seen, though nothing was fitted to them. Formation energies were checked only for 8 interstitial 3d metals in Si, and were 0.43 eV (16%) from measured ones on average, and mostly too low.", "formation_energies": "They are VASP's, all raised by 0.06 eV, which is our DFT code's difference from it on single points at a charge of −1, each with its own elements. That is because VASP's PAW files here are lighter."}, "values": {"host_band_gap_in_HSE06_eV": 1.42, "stable_charges": [1, -1], "transition_levels": [{"charges": "+1/-1", "above_valence_band_eV": 0.19, "below_conduction_band_eV": 1.23}], "formation_energy_with_fermi_level_at_valence_band_top_eV": {"+1": 1.99, "-1": 2.37}, "formation_energy_with_fermi_level_in_mid_gap_eV": 1.66, "growth_for_these_energies": {"favours_the_defect": "most", "chemical_potentials_from_elements_at_0_K_eV": {"F": -5.06}, "in_equilibrium_with": ["the phases into which the crystal would decompose, in its place", "elemental Sb", "solid AlSb from the Materials Project", "solid AlF₃ from the Materials Project"]}}, "bader_charges": {"method": "Bader's partition of r²SCAN+rVV10's density in our DFT code, on VASP's structures and spins, in units of e. They are usually much smaller than formal charges.", "by_the_cell's_charge": {"+1": {"guest": -0.91, "nearest_neighbours": [{"element": "Al", "count": 1, "mean_charge": 2.12, "in_the_perfect_crystal": 1.91}]}, "−1": {"guest": -1.0, "nearest_neighbours": [{"element": "Al", "count": 2, "mean_charge": 2.04, "in_the_perfect_crystal": 1.91}]}}}, "second_code": {"method": "Our DFT code repeated the stable states in r²SCAN+rVV10 as single points on VASP's structures and spins, with its own PAW files and its own energies of the elements. It then searched each for a lower electronic state, with the spin free and the atoms held. The structures, the band edges, any change in a larger supercell and any hydrogen-like estimate are taken from the first calculation, so those aren't checked.", "levels_above_valence_band": {"(+1/−1)": {"VASP_eV": 0.19, "dft_eV": 0.19, "difference_as_percent_of_the_gap": 0.3}}, "formation_energy_from_the_elements_in_mid_gap": {"VASP_eV": -3.46, "dft_eV": -3.4, "difference_as_percent": 1.7}, "search_by_charge": {"+1": "It found no state more than 0.05 eV lower.", "−1": "It found no state more than 0.05 eV lower."}}}, "HSE06": {"method": {"name": "HSE06 supercell at one k-point, with the atoms relaxed from where r²SCAN+rVV10 left them after a search in PBEsol, and corrected for its size, with r²SCAN+rVV10's changes of energy in a larger supercell of 96 atoms at four k-points", "program": "Our DFT code, after the semilocal runs in VASP 6.6.1, with our own scripts for the search, the relaxations and the size correction", "known_error": "As it's run here, against 9 measured levels of interstitials (all in Si or Ge), this method was 0.13 eV off on average, or 12% of the gap (28% at worst), where guessing mid-gap is 26% off. Any that it didn't find in the gap (2) count as at its edge. That missed our pass mark, since it lacked over a fifth of the levels. It gave no value for 1 more. The tests of the method as it's run here weren't blind: the calculation, and our rules for which values count, were refined after results on those cases had been seen, though nothing was fitted to them."}, "values": {"host_band_gap_eV": 1.42, "stable_charges": [1, -1], "further_charges_may_be_stable": true, "transition_levels": [{"charges": "+1/-1", "above_valence_band_eV": 0.19, "below_conduction_band_eV": 1.24}]}}, "DD-RSH-CAM": {"method": {"name": "DD-RSH-CAM supercell at one k-point, with the atoms relaxed from where r²SCAN+rVV10 left them after a search in PBEsol, and corrected for its size, with r²SCAN+rVV10's changes of energy in a larger supercell of 96 atoms at four k-points", "program": "Our DFT code, after the semilocal runs in VASP 6.6.1, with our own scripts for the search, the relaxations and the size correction", "known_error": "As it's run here, against 9 measured levels of interstitials (all in Si or Ge), this method was 0.23 eV off on average, or 20% of the gap (54% at worst), and mostly too high, where guessing mid-gap is 26% off. Any that it didn't find in the gap (2) count as at its edge. That missed our pass mark, since it lacked over a fifth of the levels. It gave no value for 1 more. The tests of the method as it's run here weren't blind: the calculation, and our rules for which values count, were refined after results on those cases had been seen, though nothing was fitted to them."}, "values": {"host_band_gap_eV": 1.47, "stable_charges": [1, -1], "further_charges_may_be_stable": true, "transition_levels": [{"charges": "+1/-1", "above_valence_band_eV": 0.23, "below_conduction_band_eV": 1.24}]}}}, "formation_energy_from_the_elements_in_mid_gap": {"about": "The guest comes from its element at 0 K, and any atom that it replaces returns to its own, so no compound limits their chemical potentials. The Fermi level is in the middle of HSE06's gap, and each method has its own lowest charge there. The elements have r²SCAN's structures and magnetic orders in each method, but for weak moments and moves worth under 0.05 eV, and any change that r²SCAN found in a larger supercell is added in each. Unless it's noted otherwise, the r²SCAN and rev-vdW-DF2 values are VASP's, shifted by our DFT code's difference from it on single points in r²SCAN. The HSE06 value comes from the same code and supercells as its levels, with no dispersion forces. The rev-vdW-DF2 value comes from single points in VASP on r²SCAN's structures and spins, at each charge within 0.5 eV of the lowest in r²SCAN. HSE06's and rev-vdW-DF2's formation energies haven't been checked against measurements.", "r²SCAN+rVV10": {"program": "VASP, shifted towards our DFT code", "charge": -1, "energy_eV": -3.4}, "HSE06": {"program": "our DFT code", "charge": -1, "energy_eV": -3.13, "by_charge_with_fermi_level_at_valence_band_top_eV": {"+1": -2.8, "−1": -2.42}}, "rev-vdW-DF2": {"program": "VASP, shifted towards our DFT code", "charge": -1, "energy_eV": -3.31}, "agreement": {"on_the_sign": "they agree", "spread_eV": 0.27, "spread_as_percent_of_the_mean_size": 8}}, "explaining_quantities": {"about": "These are for the first supercell, and the charges that came out stable, except those whose energy is only an estimate. Each functional relaxes from the last one's structure, and stops once it's predicted to gain under 8 meV more (16 in r²SCAN, after its first step), so distances may be a few hundredths of an Å off its own minimum, or still the last one's. One k-point can split bonds that should be equal, by as much as 6% for a soft centre in a narrow gap, and so a splitting of that size doesn't show a real distortion. A guest's move off its site may be false too. Orbitals are Kohn–Sham ones at the supercell's one k-point, which misses the band edges, and count from that functional's own valence-band top with no correction for the cell's charge, so they aren't transition levels. The nearest atoms needn't all be bonded.", "host_band_edges_on_r²SCAN+rVV10's_structure_with_the_mean_potentials_aligned": {"r²SCAN+rVV10": {"valence_band_top_eV": 0.0, "conduction_band_bottom_eV": 1.13}, "HSE06": {"conduction_band_bottom_eV": 1.17}}, "host_static_permittivity_in_r²SCAN_principal_values": [11.3, 11.3, 11.3], "r²SCAN+rVV10": {"moments_and_shares": "within VASP's atomic spheres", "by_charge": {"+1": {"nearest_atoms_Å": {"Al": [1.74, 3.41], "Sb": [2.14], "As": [3.19]}, "largest_move_of_a_host_atom_Å": 0.76, "the_cell's_moment_μB": 0, "highest_filled_orbital": {"eV": -0.55, "percent_on_the_guest": 0}, "lowest_empty_orbital": {"eV": 0.88, "percent_on_the_guest": 10}}, "-1": {"no_atom_moved_in_this_functional": true, "nearest_atoms_Å": {"Al": [1.94, 1.96, 2.86], "As": [2.84]}, "largest_move_of_a_host_atom_Å": 0.4, "the_cell's_moment_μB": 0, "highest_filled_orbital": {"eV": -0.36, "percent_on_the_guest": 1}, "lowest_empty_orbital": {"eV": 1.67, "percent_on_the_guest": 0}}}}, "HSE06": {"moments_and_shares": "Hirshfeld's and Voronoi's, in our DFT code", "by_charge": {"+1": {"nearest_atoms_Å": {"Al": [1.74, 3.41], "Sb": [2.13], "As": [3.2]}, "largest_move_of_a_host_atom_Å": 0.77, "the_cell's_moment_μB": 0, "highest_filled_orbital": {"eV": -0.6, "percent_on_the_guest": 0}, "lowest_empty_orbital": {"eV": 1.3, "percent_on_the_guest": 9}}, "-1": {"nearest_atoms_Å": {"Al": [1.94, 1.96, 2.87], "As": [2.83]}, "largest_move_of_a_host_atom_Å": 0.4, "the_cell's_moment_μB": 0, "highest_filled_orbital": {"eV": -0.38, "percent_on_the_guest": 1}, "lowest_empty_orbital": {"eV": 2.01, "percent_on_the_guest": 0}}}}, "DD-RSH-CAM": {"moments_and_shares": "Hirshfeld's and Voronoi's, in our DFT code", "by_charge": {"+1": {"nearest_atoms_Å": {"Al": [1.72, 3.41], "Sb": [2.08], "As": [3.21]}, "largest_move_of_a_host_atom_Å": 0.74, "the_cell's_moment_μB": 0, "highest_filled_orbital": {"eV": -0.59, "percent_on_the_guest": 0}, "lowest_empty_orbital": {"eV": 1.42, "percent_on_the_guest": 9}}, "-1": {"nearest_atoms_Å": {"Al": [1.88, 1.9, 2.9], "As": [2.8]}, "largest_move_of_a_host_atom_Å": 0.44, "the_cell's_moment_μB": 0, "highest_filled_orbital": {"eV": -0.37, "percent_on_the_guest": 1}, "lowest_empty_orbital": {"eV": 2.05, "percent_on_the_guest": 0}}}}}, "structure": {"host": {"relaxed_in": "r²SCAN+rVV10", "relaxed_by": "our DFT code", "cell": {"a": 6.035}, "sites": [["Al", "4e", 0.2401, 0.2401, 0.2401], ["Sb", "3c", 0, 0.5, 0.5], ["As", "1a", 0, 0, 0]], "starting_structure": "an ordered model of a disordered alloy, made by putting other elements into a structure from the Materials Project or the Crystallography Open Database and relaxing it with the learned potential PET-OMat"}, "defect_in_r²SCAN+rVV10": {"supercell_vectors_Å": [[-6.035, -6.035, 6.035], [-6.035, 6.035, 6.035], [-6.035, 0.0, -12.07]], "the_16_nearest_atoms_from_the_guest_by_charge_Å": {"+1": [["Al", 0.95, 0.91, 1.15], ["Sb", -1.36, -1.34, -0.96], ["As", 2.24, 2.22, -0.49], ["Al", -2.64, 0.71, -2.04], ["Al", 0.69, -2.64, -2.05], ["Sb", -0.91, 2.12, 2.56], ["Sb", 2.15, -0.94, 2.56], ["Al", -2.61, -2.61, 1.01], ["Al", 0.66, 3.55, -1.9], ["Al", 3.58, 0.66, -1.91], ["Sb", -0.9, 2.08, -3.47], ["Sb", 2.1, -0.92, -3.47], ["Al", -2.48, 3.54, 0.98], ["Al", 3.56, -2.49, 0.95], ["As", -3.96, 2.1, -0.47], ["As", 2.1, -3.96, -0.49]], "-1": [["Al", 0.98, 1.18, -1.18], ["Al", 0.98, -1.21, 1.2], ["As", 2.84, -0.02, 0.0], ["Al", -1.96, -1.48, -1.46], ["Al", -1.99, 1.46, 1.49], ["Sb", -0.45, 3.07, 0.03], ["Sb", -0.44, -0.03, -3.09], ["Sb", -0.47, -0.03, 3.09], ["Sb", -0.47, -3.11, 0.03], ["As", -3.41, -0.03, 0.01], ["Al", 4.13, -1.51, -1.47], ["Al", 4.15, 1.46, 1.48], ["Sb", 2.44, 2.88, -2.88], ["Sb", 2.46, -2.91, 2.89], ["Al", 1.16, 1.4, 4.6], ["Sb", 2.59, 2.98, 3.0]]}}}, "notes": {"on all the methods": ["Charges from +1 to −1 were calculated, in a supercell of 48 atoms whose images lie 10.5 Å apart. There, at one mean-value k-point, away from Γ, VASP relaxed 98 defect structures with PBEsol, and then, with r²SCAN+rVV10, the best at each charge that the defect held. A relaxation stops, often at its first step in the second functional, once it is predicted to gain under 4 meV more in the first or 8 meV in the second (16 after its first step), and that gain is counted. One that runs out of steps may have up to 50 meV left. The size correction (after Kumagai and Oba) uses a static permittivity of 11.3. Of the structures in PBEsol, 72 began from random places, at charges of +1, 0 and −1, and two of these came to no usable end. An earlier best structure at each such charge was also relaxed further in PBEsol, towards a tolerance of 0.2 meV. Where PBEsol left other forms near the best there, the lowest few were relaxed in r²SCAN+rVV10 too. Last, three in PBEsol began from the best structure of a nearby charge. That stage, with its finds carried to nearby charges, lowered the first supercell's own state by 0.43 eV at +1. Since the first supercell's size can decide between close structures, three more of them, at a charge of +1, were relaxed in r²SCAN+rVV10 in a larger one too. No clearly lower state came of that.", "Only its likeliest places and some random ones were calculated, so a lower one may have been missed.", "A guest that takes a host atom's site, and leaves that atom between the others, can count as this defect too, but the search often misses such forms. The values aren't compared with those of the two as separate defects, which may cost less.", "Only the nearest neighbours are listed, so longer bonds may be left out.", "Every value leaves out spin–orbit coupling, which in r²SCAN+rVV10 narrows the host's gap by 0.18 eV (16%).", "The host was relaxed with its symmetry kept. On a coarser k-mesh that both codes took, VASP's gap with the supercell's PAW files differs from our DFT code's in HSE06 by +0.018 eV (+1.3%), and in DD-RSH-CAM by +0.088 eV (+6.0%). The conduction-band bottom is set by our DFT code's gap, so depths below it from VASP's cells would change by as much against VASP's own.", "DD-RSH-CAM's share of exact exchange comes from the electronic permittivity in r²SCAN, and wasn't made self-consistent. Fitted to the screening in the random-phase approximation on r²SCAN's bands, its inverse range is 1.16 Å⁻¹.", "The search can still miss a lower structure. In 91 settled defects of a random sample, twelve further random starting structures at each charge that they held lowered the least energy at some Fermi level by over 0.1 eV in 11, in r²SCAN's first supercell. The median of those falls was 0.4 eV (17% of the gap), and the largest 1.9 eV. Counting unstable charges too, 27 of 424 states fell by over 0.1 eV. This record's search had one more round than was tested there, and how often that still misses a structure wasn't measured.", "At a charge of +1, the search's last stage replaced its earlier state, for a gain of under 0.5 eV. That earlier state could still be the lower in a larger supercell or a hybrid.", "To scale any error here, 0.1 eV is 7% of this crystal's gap in HSE06. The tests and other runs of ours that the methods' notes cite mostly used earlier builds of the programs."], "on r²SCAN+rVV10": ["Aligned by the mean electrostatic potential, HSE06's valence-band top lies 0.26 eV below r²SCAN+rVV10's, and its conduction-band bottom 0.04 eV above r²SCAN+rVV10's, whose gap is 1.13 eV with the supercell's settings. Unless it is said below, a deep level stays put while those edges move, so its depth changes by that edge's shift.", "With r²SCAN+rVV10, VASP also relaxed the states that are stable or nearly so in a larger supercell, of 96 atoms whose images lie 14.8 Å apart, and corrected them likewise. That changed their energies by −0.04 eV at +1, −0.15 eV at 0 and −0.01 eV at −1. In that cell they and the perfect crystal were last relaxed with four k-points in place of one, which by itself changed their energies by up to 0.09 eV, except that a state with a trapped or a widely spread carrier kept one, and takes that change from a state without it. The results include those changes, while the structures are the first cell's. Any other charge takes the change of the nearest one that was repeated. Counting from the valence-band top, the first cell alone gave (+1/−1) at 0.18 eV.", "The level (+1/−1) takes more than one electron at once (negative U), and there the charge 0 lies 0.13 eV higher by a hydrogen-like estimate.", "At a charge of −1, it has 2 Al at 1.95 Å. At a charge of +1, it has 1 Al at 1.74 Å, and one Sb atom has moved 0.8 Å away from it.", "These energies put the crystal 26 meV per atom above its competing phases of other formulas, which is within the functional's error, so it is taken as level with them, which narrows the chemical potentials' range or fixes them. From its element at 0 K, whatever else that would form, it costs 5.06 eV less.", "F₂ is taken as no richer than at 1000 K and 1 bar, and all else is at 0 K.", "The chemical potentials rest on energies at 0 K in r²SCAN+rVV10, by our DFT code, of the elements, the host and any competing phases, each relaxed within its symmetry and searched for lower magnetic states in small cells. Those phases were picked from lists of known and predicted crystals by earlier calculations and learned potentials' estimates, so one may have been missed. Unmeasured cells that seem to be only the host with a little of the guest weren't counted."], "on HSE06": ["Our DFT code then relaxed the perfect cell and three of the defect's structures in HSE06, on the same lattice but without dispersion forces. The perfect cell's atoms moved by up to 0.01 Å, which gained 0.00 eV, and the defect's structures were given the same moves beforehand. The valence-band top and the gap of 1.42 eV are HSE06's by our DFT code for the crystal's own cell, whose atoms were relaxed likewise, but on a k-mesh and with its symmetry kept. That hardly changed the gap.", "At each structure's end our DFT code searched for a lower electronic state, with the net spin free. The atoms were held in that search, so it can miss a state that is lower only once they have moved. For the states that count it found none more than 0.03 eV lower.", "With r²SCAN+rVV10, VASP also relaxed the states that are stable or nearly so in a larger supercell, of 96 atoms whose images lie 14.8 Å apart, and corrected them likewise. That changed their energies by −0.04 eV at +1, −0.15 eV at 0 and −0.01 eV at −1. In that cell they and the perfect crystal were last relaxed with four k-points in place of one, which by itself changed their energies by up to 0.09 eV, except that a state with a trapped or a widely spread carrier kept one, and takes that change from a state without it. HSE06 wasn't run in that cell, and its energies at those charges are given the same changes. Any other charge takes the change of the nearest one that was repeated.", "As the Fermi level rises through the gap, the defect's charge goes from +1 to −1. (+1/−1) lies 0.19 eV above the valence-band top and 1.24 eV below the conduction-band bottom. It takes more than one electron at once, but there the charge 0 lies 0.08 eV higher, so near that a negative U isn't shown.", "Counting from the valence-band top, the study from r²SCAN+rVV10's energies, in the same gap, has (+1/−1) at 0.19 eV.", "At a charge of −1, it has 2 Al at 1.95 Å. At a charge of +1, it has 1 Al at 1.74 Å and 1 Sb at 2.13 Å, and one Sb atom has moved 0.8 Å away from it.", "The defect's own relaxation in HSE06 gained 0.01 eV at +1, 0.01 eV at 0 and 0.01 eV at −1."], "on DD-RSH-CAM": ["Our DFT code then relaxed the perfect cell and three of the defect's structures in DD-RSH-CAM, on the same lattice but without dispersion forces. The perfect cell's atoms moved by up to 0.01 Å, which gained 0.00 eV, and the defect's structures were given the same moves beforehand. The valence-band top and the gap of 1.47 eV are DD-RSH-CAM's by our DFT code for the crystal's own cell, whose atoms were relaxed likewise, but on a k-mesh and with its symmetry kept. That hardly changed the gap. DD-RSH-CAM's share of exact exchange falls from 100% at short range to 10% at long range, which is the inverse of the crystal's electronic permittivity, and is half way between at 0.4 Å.", "At each structure's end our DFT code searched for a lower electronic state, with the net spin free. The atoms were held in that search, so it can miss a state that is lower only once they have moved. For the states that count it found none more than 0.03 eV lower.", "With r²SCAN+rVV10, VASP also relaxed the states that are stable or nearly so in a larger supercell, of 96 atoms whose images lie 14.8 Å apart, and corrected them likewise. That changed their energies by −0.04 eV at +1, −0.15 eV at 0 and −0.01 eV at −1. In that cell they and the perfect crystal were last relaxed with four k-points in place of one, which by itself changed their energies by up to 0.09 eV, except that a state with a trapped or a widely spread carrier kept one, and takes that change from a state without it. DD-RSH-CAM wasn't run in that cell, and its energies at those charges are given the same changes. Any other charge takes the change of the nearest one that was repeated.", "As the Fermi level rises through the gap, the defect's charge goes from +1 to −1. (+1/−1) lies 0.23 eV above the valence-band top and 1.24 eV below the conduction-band bottom. It takes more than one electron at once, but there the charge 0 lies 0.04 eV higher, so near that a negative U isn't shown.", "Counting from the valence-band top, the study from r²SCAN+rVV10's energies, in HSE06's gap of 1.4 eV, has (+1/−1) at 0.19 eV. That puts (+1/−1) 1.24 eV below HSE06's conduction-band bottom.", "At a charge of −1, it has 2 Al at 1.89 Å. At a charge of +1, it has 1 Al at 1.72 Å and 1 Sb at 2.08 Å, and one Sb atom has moved 0.7 Å away from it.", "The defect's own relaxation in DD-RSH-CAM gained 0.03 eV at +1, 0.05 eV at 0 and 0.04 eV at −1.", "The following capture's numbers are only for information, and aren't settled, since one of its two states isn't counted as stable. At a charge of 0 the defect can capture an electron from the conduction-band bottom, which frees 1.28 eV. The atoms then move, by 8.4 amu^½ Å in mass-weighted distance, and give 0.22 eV to phonons, so the emission peaks at 1.06 eV. By the forces that set off that motion, the phonons' mean energy is 27 meV, and so the Huang–Rhys factor is 8.2. That makes the band 0.18 eV wide at half its height in the cold, and 0.26 eV at 300 K. The two states' parabolas cross 1.2 eV up, which is the classical barrier to capture without light. Any error in DD-RSH-CAM's gap passes into these energies. This capture is at the level (0/−1), 0.19 eV above the valence-band top and 1.28 eV below the conduction-band bottom. That isn't among the levels above, since the state at a charge of 0 misses being stable by 0.04 eV where it comes nearest. In that state, with one unpaired electron and 53% of the atoms' spin on three Sb, it has 2 Al at 1.84 to 1.88 Å."]}, "run_times": ["HSE06 single point, with a search for lower states, in our DFT code (48 atoms): 768 s on 8 vCPUs (Intel Xeon).", "HSE06 relaxation, with a search for lower states, in our DFT code, 4 runs (48 to 49 atoms): 378 to 788 s each on 8 vCPUs (AMD EPYC, Intel Xeon).", "HSE06 band edges of the host in our DFT code, 2 runs (8 atoms): 8 to 11 s each on 16 vCPUs (AMD EPYC).", "HSE06 relaxation of the host's own cell in our DFT code (8 atoms): 12 s on 8 vCPUs (Intel Xeon).", "DD-RSH-CAM single point, with a search for lower states, in our DFT code, 2 runs (48 to 49 atoms): 504 to 914 s each on 8 vCPUs (Intel Xeon).", "DD-RSH-CAM relaxation, with a search for lower states, in our DFT code, 5 runs (48 to 49 atoms): 301 to 3,866 s each on 8 vCPUs (AMD EPYC, Intel Xeon).", "DD-RSH-CAM band edges of the host in our DFT code, 2 runs (8 atoms): 24 to 34 s each on 16 vCPUs (AMD EPYC, Intel Xeon).", "DD-RSH-CAM relaxation of the host's own cell in our DFT code (8 atoms): 22 s on 8 vCPUs (Intel Xeon).", "HSE06 single point of a reference in our DFT code (2 atoms): 5 s on 8 vCPUs (AMD EPYC).", "r²SCAN+rVV10 single point, with a search for lower states, in our DFT code, 3 runs (48 to 49 atoms): 76 to 154 s each on 8 vCPUs (Intel Xeon).", "r²SCAN+rVV10 single point of a reference in our DFT code (2 atoms): 4 s on 8 vCPUs (AMD EPYC)."]}